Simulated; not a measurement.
{"formula": "La6Zn2N", "space_group": "P2_1/c", "property": "magnetic ground state among collinear orders", "method": {"name": "r²SCAN", "program": "dft", "known_error": "On metals with no moment on V to Ni or in an f shell in our tests, it told rightly whether a magnet has a net moment or is an antiferromagnet in 4 of 7, gave moments to 7 of 18 that have no magnetic order, and made weak magnets' moments several times too large. Its competing phases and elements may have used any of our builds. Put on one zero, their energies agreed within 0.13 meV per atom in nine of ten, but about one magnetic run in fifty ended in another state."}, "notes": ["The moments are spins alone, and a site's is that within a sphere whose radius is about 0.4 of its atom's shortest bond.", "A label such as La1 counts that element's sites, in the structure's order.", "The polarisation is averaged over about 0.1 eV."], "caution": "Some of these results are doubtful; see the notes after them.", "values": {"magnetic_order": "ferromagnetic", "kind_of_order_is_decided_in_this_method": false, "net_moment_μB_per_formula_unit": 1.01, "magnetisation_T": 0.044, "site_moments_μB": {"La1": 0.04, "La2": 0.05, "La3": 0.05, "Zn": -0.09}, "spin_polarisation_at_fermi_level_percent": 33, "list_of_orders": [{"order": "parallel spins", "energy_meV_per_magnetic_atom": 0}, {"order": "no moments", "energy_meV_per_magnetic_atom": 4.8}]}, "structure": {"cell": {"a": 6.78, "b": 7.391, "c": 12.491, "beta": 121.78}, "sites": [["La", "4e", 0.1339, 0.205, 0.4507], ["La", "4e", 0.2617, 0.6788, 0.45], ["La", "4e", 0.3491, 0.0197, 0.2328], ["Zn", "4e", 0.181, 0.0864, 0.7411], ["N", "2a", 0, 0, 0]], "relaxed_in": "r²SCAN", "starting_structure": "a calculated one from the Alexandria database"}, "ground_state": {"method": "r²SCAN", "program": "dft", "energy_above_hull_meV_per_atom": 54}, "notes_on_the_results": {"notes": ["By their coarse meshes of k-points, the list's energies can be several meV off.", "The magnetic order is undecided, since the lowest states are too close to rank with confidence. One of them has no moments, and the values are for another. The pairs that N bridges at over 140° are La–N–La at 5.08 Å (180°) and 5.23 Å (180°), all parallel. DFT often gives a metal weak moments that the real one lacks, so this one's may not be real.", "No state is clearly lower than this one, of those found from seven collinear starts. The list's distances and energies, per magnetic atom, are from rougher runs with fewer k-points, on the structure relaxed from parallel spins. With the two compared states relaxed and with the full k-points, the best other state lies 2.1 meV per magnetic atom higher. One rougher run, whose opposed spins are slight within the atomic spheres, ended 0.1 meV per magnetic atom above parallel spins, and isn't counted among the other states. The atoms that count as magnetic here are 2/3 of the La and all of the Zn."]}}